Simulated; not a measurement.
{"formula": "TlCoGaO4", "space_group": "Imma", "property": "band gap", "method": {"name": "HSE06, without phonons or spin–orbit coupling, but for the values that name the coupling", "program": "dft", "known_error": "In our tests on 44 magnetic insulators of 3d metals, HSE06 missed the measured gap, mostly an edge of absorption, by 0.7 eV on average, and was usually too wide."}, "notes": ["Whether the gap is direct is judged in the zone of the magnetic cell, which is twice as large as the crystal's primitive cell and folds its bands.", "That is with the moments along c, and is only an estimate, since a magnet's band edges may be other states in the two methods.", "The remaining notes are on the crystal's structure and ground state.", "r²SCAN+U can choose the wrong magnetic order, or give one to a crystal that really has none."], "values": {"band_gap_eV": 1.38, "gap_type": "direct", "least_direct_gap_eV": 1.38, "band_gap_with_spin_orbit_eV": 1.38, "sizes_of_the_largest_moments_within_atomic_spheres_μB": {"Co": 2.65}}, "structure": {"cell": {"a": 6.14, "b": 6.269, "c": 8.724}, "sites": [["Tl", "4a", 0, 0, 0], ["Co", "4c", 0.25, 0.25, 0.25], ["Ga", "4e", 0, 0.25, 0.6279], ["O", "8h", 0, 0.0057, 0.2567], ["O", "8i", 0.2389, 0.25, 0.4931]], "relaxed_in": "r²SCAN+U (U = 2.3 eV on Co)", "starting_structure": "a calculated one from the Alexandria database"}, "ground_state": {"method": "r²SCAN+U", "program": "dft", "energy_above_hull_meV_per_atom": 114, "band_gap_eV": 0.62, "band_gap_with_spin_orbit_eV": 0.62, "magnetic_order": "antiferromagnetic"}, "notes_on_the_results": {"notes": ["Spin–orbit coupling doesn't change the gap in r²SCAN+U on this structure, and so is taken not to change HSE06's."]}, "run_times": {"this_property": ["HSE06 single point with band energies (28 atoms, 24 k-points, bands at 4 k-points, spin-polarised): 4.5 min on 16 vCPUs (Intel Xeon)."]}}